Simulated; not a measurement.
{"formula": "LaMgZn11", "space_group": "C2/m", "property": "electric field gradients and quadrupole couplings", "method": {"name": "r²SCAN", "program": "dft", "known_error": "In our tests on 74 crystals, 83 quadrupole couplings of various elements lay typically 10% from the measured ones, and within 25% four times in five, though small ones can be far off."}, "notes": ["The gradients are for atoms at rest. Vzz is the tensor's principal value of largest size. A coupling is the size of eQVzz/h, for the isotope's tabulated quadrupole moment Q (Stone, IAEA, INDC(NDS)-0833, 2021). A site's number counts its element's sites in the structure's order.", "At Mg, Zn1, Zn2, Zn3 and Zn4, a coarser mesh of k-points may change the gradient by up to a quarter, or by 0.04 × 10²¹ V/m² where it is small."], "caution": "Some of these results are doubtful; see the notes after them.", "structure": {"cell": {"a": 5.274, "b": 12.651, "c": 6.858, "beta": 112.23}, "sites": [["La", "2a", 0, 0, 0], ["Mg", "2c", 0, 0, 0.5], ["Zn", "2d", 0, 0.5, 0.5], ["Zn", "4e", 0.25, 0.25, 0], ["Zn", "8j", 0.1044, 0.3851, 0.2217], ["Zn", "8j", 0.1847, 0.1804, 0.3541]], "relaxed_in": "r²SCAN", "starting_structure": "a calculated one from the Alexandria database"}, "values": {"sites": {"La": {"Vzz_1e21_V_per_m2": 4.28, "asymmetry": 0.04, "Vzz_axis": "at 86° to its shortest bond (to Zn)", "isotope": "139La", "quadrupole_coupling_size_MHz": 21.3, "highest_NQR_line_MHz": 4.57}, "Mg": {"Vzz_1e21_V_per_m2": 0.65, "asymmetry": 0.23, "isotope": "25Mg", "quadrupole_coupling_size_MHz": 3.13, "highest_NQR_line_MHz": 0.93}, "Zn1": {"Vzz_1e21_V_per_m2": -1.71, "asymmetry": 0.72, "isotope": "67Zn", "quadrupole_coupling_size_MHz": 5.05, "highest_NQR_line_MHz": 1.4}, "Zn2": {"Vzz_1e21_V_per_m2": -1.81, "asymmetry": 0.72, "isotope": "67Zn", "quadrupole_coupling_size_MHz": 5.35, "highest_NQR_line_MHz": 1.48}, "Zn3": {"Vzz_1e21_V_per_m2": 1.32, "asymmetry": 0.3, "isotope": "67Zn", "quadrupole_coupling_size_MHz": 3.88, "highest_NQR_line_MHz": 1.14}, "Zn4": {"Vzz_1e21_V_per_m2": -3.51, "asymmetry": 0.94, "isotope": "67Zn", "quadrupole_coupling_size_MHz": 10.4, "highest_NQR_line_MHz": 2.77}}}, "ground_state": {"method": "r²SCAN", "program": "dft", "energy_above_hull_meV_per_atom": 69, "magnetic_order": "none"}, "notes_on_the_results": {"notes": ["Where the asymmetry is near 1, Vzz's sign and axis say little."]}, "run_times": {"this_property": ["r²SCAN single point with electric field gradients, 2 runs (13 atoms): 16 s (450 k-points) and 31 s (900 k-points) on 16 vCPUs (AMD EPYC)."]}}